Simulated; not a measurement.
{"formula": "CaMn3O(PO4)3", "space_group": "P2_1/m", "property": "orbital make-up of the electronic states", "method": {"name": "r²SCAN+U (U = 1.7 eV on Mn), with Löwdin's projections of the states", "program": "our DFT code", "known_error": "In our tests on eleven compounds of Cr to Ni, VASP's U, which acts on other orbitals than our DFT code's, gave the d states 1 to 9 points more of the valence edge, in one made the lowest empty state another band's, and moved the d states' centre up by up to 0.4 eV and the anion's p down by up to 0.6 in the five where those were compared, while another choice of orbitals often changes a share by 10 to 60% of itself."}, "notes": ["Our DFT code projects the states on free atoms' orbitals, made orthogonal by Löwdin's method, and our own script averages over energy, so counts and shares are approximate.", "A shell's centre is the mean energy of the middle 80% of its filled states, over all its element's atoms, and its marks are the means around their 10% and 90% points. Its count includes its share of the bonds, so a formally empty shell has one too.", "What a shell has below the lowest energy that is counted, as in the 2s bands of N, O and F, is left out, so its count can be short.", "Energies are from the valence-band top, and states are counted down to −12 eV. A shell may have gaps between its marks, so its centre is a mean and needn't be a level. Weight in a distant band can pull a mark far out, and the centre too.", "The U lowers the filled states of the shell that it acts on and raises the empty ones, so these figures depend on its size.", "The shares of the highest filled and the lowest empty state are means over any states that are degenerate with them. Those within 0.3 eV can differ, since a flatter band nearby can outweigh that state.", "The rest of the states lies in shells that aren't named, such as most elements' outer s, or in no orbital, as between the atoms. Most metals' empty p shells aren't projected on, so their neighbours' counts and shares take in part of that weight.", "The empty d shell of Ca is projected on for the shares, and not for the counts.", "The d shell of Ca is wide enough to take in part of the neighbours' states, so its weight in the filled states can be too high.", "The remaining notes are on the crystal's structure and ground state.", "In our tests on oxides, the gap in r²SCAN with a U missed measured ones by 0.5 eV on average, and was about as often too wide as too narrow.", "r²SCAN+U can choose the wrong magnetic order, or give one to a crystal that really has none."], "caution": "The crystal's structure or ground state is in some doubt; see the notes after the results.", "structure": {"cell": {"a": 7.357, "b": 6.221, "c": 10.271, "beta": 98.58}, "sites": [["Ca", "2e", 0.3386, 0.25, 0.8063], ["Mn", "2a", 0, 0, 0], ["Mn", "2e", 0.3223, 0.25, 0.226], ["Mn", "2e", 0.7662, 0.25, 0.4222], ["P", "2e", 0.2253, 0.25, 0.4947], ["P", "2e", 0.6748, 0.25, 0.1024], ["P", "2e", 0.7645, 0.25, 0.7466], ["O", "2e", 0.0484, 0.25, 0.3988], ["O", "2e", 0.1145, 0.25, 0.0902], ["O", "2e", 0.39, 0.25, 0.4176], ["O", "2e", 0.4907, 0.25, 0.018], ["O", "2e", 0.6312, 0.25, 0.2463], ["O", "2e", 0.8133, 0.25, 0.6084], ["O", "2e", 0.9408, 0.25, 0.8465], ["O", "4f", 0.212, 0.5462, 0.9122], ["O", "4f", 0.2457, 0.0586, 0.594], ["O", "4f", 0.3571, 0.5566, 0.2264]], "relaxed_in": "r²SCAN+U (U = 1.7 eV on Mn)", "starting_structure": "a calculated one from the Materials Project"}, "values": {"filled_shells": {"Mn 3d": {"electrons_per_atom": 4.9, "centre_eV": -3.75, "lower_mark_eV": -6.3, "upper_mark_eV": -1.3}, "P 3p": {"electrons_per_atom": 1.0, "centre_eV": -5.88, "lower_mark_eV": -7.2, "upper_mark_eV": -3.1}, "O 2p": {"electrons_per_atom": 5.1, "centre_eV": -3.67, "lower_mark_eV": -7.2, "upper_mark_eV": -1.2}}, "shares_within_0.3_eV_of_the_valence_band_top_percent": {"O 2p": 61, "Mn 3d": 35, "P 3p": 1, "the rest": 4}, "shares_within_0.3_eV_of_the_conduction_band_bottom_percent": {"Mn 3d": 61, "O 2p": 28, "P 3p": 1, "the rest": 9}, "shares_of_the_highest_filled_state_percent": {"O 2p": 59, "Mn 3d": 37, "P 3p": 1, "the rest": 3}, "shares_of_the_lowest_empty_state_percent": {"Mn 3d": 62, "O 2p": 27, "P 3p": 1, "the rest": 9}, "other_spins_edge_below_the_valence_band_top_eV": 0.76, "other_spins_edge_above_the_conduction_band_bottom_eV": 2.43, "top_and_bottom_have_opposite_spins": false}, "ground_state": {"method": "r²SCAN+U", "program": "our DFT code", "energy_above_hull_meV_per_atom": 3, "magnetic_order": "ferromagnetic", "kind_of_order_is_decided_in_this_method": false}, "notes_on_the_results": {"notes": ["The remaining notes are on the crystal's structure and ground state.", "The magnetic order is undecided, since the lowest states are too close to rank with confidence.", "The gap depends on the order: in r²SCAN+U and on the same k-points, another state, with opposed spins and no net moment, has a gap that is 0.06 eV wider.", "The electrons with a U may settle in several states, and this is the lowest that a search found in this cell."]}, "run_times": {"this_property": ["Our DFT code, r²SCAN+U single point with density of states, 2 runs (40 atoms, 60 k-points, 432-point k-mesh for the density of states, spin-polarised): 7.0 to 7.9 min each on 16 vCPUs (AMD EPYC).", "Of these, the runs added for the analysis of the shells (methods run: r²SCAN+U) used 1.9 vCPU-hours.", "Of these, the runs added for the analysis of the band edges (methods run: r²SCAN+U) used 2.1 vCPU-hours.", "A calculation may also rest on runs that weren't added for it."]}}